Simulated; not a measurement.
{"formula": "C12H10Br3N2Sb", "space_group": "P-1", "property": "spin–orbit splittings at the band edges", "method": {"name": "r²SCAN with spin–orbit coupling", "program": "dft", "known_error": "In our tests on 11 semiconductors with no atom heavier than tellurium, r²SCAN's split-off energies were typically 5% under the measured ones (in Carrier and Wei, arXiv:cond-mat/0403409), while its gaps are usually too narrow, and its spin splittings have had only one test against measurement (Sakano et al., arXiv:1205.3005)."}, "notes": ["The bands, and so the gap, were made self-consistent with spin–orbit coupling, with no atom moved.", "The crystal has an inversion, which with time reversal keeps every level twofold, so no band's spins are split.", "Coordinates of k are in the reciprocal axes of the conventional cell.", "The remaining notes are on the crystal's structure and ground state.", "The gap in r²SCAN+rVV10 is typically 20 to 30% too narrow, by our tests."], "structure": {"cell": {"a": 9.009, "b": 9.096, "c": 9.814, "alpha": 67.01, "beta": 80.75, "gamma": 76.36}, "sites": [["N", "2i", 0.13, 0.0819, 0.2173], ["N", "2i", 0.2356, 0.2642, 0.735], ["H", "2i", 0.0357, 0.7435, 0.732], ["H", "2i", 0.091, 0.3612, 0.8775], ["H", "2i", 0.1455, 0.4262, 0.2586], ["H", "2i", 0.2675, 0.5275, 0.8865], ["H", "2i", 0.3095, 0.9191, 0.1651], ["H", "2i", 0.3295, 0.4975, 0.3166], ["H", "2i", 0.3941, 0.1797, 0.5927], ["H", "2i", 0.4122, 0.667, 0.4061], ["H", "2i", 0.4275, 0.6829, 0.8514], ["H", "2i", 0.5077, 0.0777, 0.1473], ["C", "2i", 0.0856, 0.2219, 0.2412], ["C", "2i", 0.1881, 0.3154, 0.2363], ["C", "2i", 0.202, 0.3605, 0.8147], ["C", "2i", 0.2792, 0.0324, 0.1844], ["C", "2i", 0.3015, 0.4526, 0.8195], ["C", "2i", 0.3446, 0.265, 0.2039], ["C", "2i", 0.3713, 0.2579, 0.6566], ["C", "2i", 0.3882, 0.1209, 0.1749], ["C", "2i", 0.4395, 0.4671, 0.2602], ["C", "2i", 0.4454, 0.4448, 0.7401], ["C", "2i", 0.4612, 0.3529, 0.2001], ["C", "2i", 0.4783, 0.3442, 0.6572], ["Sb", "2i", 0.0495, 0.0812, 0.7701], ["Br", "2i", 0.0943, 0.682, 0.4459], ["Br", "2i", 0.1817, 0.7729, 0.0213], ["Br", "2i", 0.2364, 0.9584, 0.5936]], "relaxed_in": "r²SCAN+rVV10", "starting_structure": "a measured one from the Crystallography Open Database"}, "values": {"r²SCAN_gap_without_the_coupling_eV": 1.81, "r²SCAN_gap_with_the_coupling_eV": 1.78, "valence_top_at": "zone-boundary point k = (0, 0.5, 0.5)", "conduction_bottom_at": "zone-boundary point k = (0, 0, 0.5)", "valence_spin_splitting_meV": 0, "valence_spin_splitting_coefficient_α_eV_Å": 0, "conduction_spin_splitting_meV": 0, "conduction_spin_splitting_coefficient_α_eV_Å": 0}, "ground_state": {"method": "r²SCAN+rVV10", "program": "dft", "energy_above_hull_meV_per_atom": 221, "magnetic_order": "none"}, "notes_on_the_results": {"notes": ["Without the coupling, neither edge is a threefold level that lies clear of the other bands, so no split-off energy is given."]}, "run_times": {"this_property": ["r²SCAN single point, 2 runs (56 atoms): 7 s (18 k-points) and 19 s (60 k-points) on 16 vCPUs (AMD EPYC).", "r²SCAN single point with band energies, 2 runs (56 atoms, 18 k-points): 20 s (bands at 29 k-points) and 22 s (bands at 70 k-points) on 16 vCPUs (AMD EPYC).", "r²SCAN+SOC single point with band energies (56 atoms, 18 k-points, with a search for the band edges over many further k-points): 38 s on 16 vCPUs (AMD EPYC).", "Together these used 28 vCPU-minutes."]}}